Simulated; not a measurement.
{"material": "amorphous SiO₂/largely crystalline HfO₂ with an oxide layer of 75% Tc and 25% B", "family": "dipole layers between amorphous silica and largely crystalline hafnia", "design": {"dopant": "B", "codopant": "Tc", "share": 75}, "added_cations_1e14_per_cm2": {"B": 1.81, "Tc": 5.44}, "method": "Learned potentials made this structure. NEP89 quenched the two films, and PET-MAD relaxed them, and then, with every mass set to 25 u, melted the middle of the stack at 5000 K, held it at 3200 K for 4.5 ps, cooled it to 1400 K in 9 ps and then to 100 K, and relaxed it. r²SCAN at 500 eV (PAW, Γ point, dipole correction) then relaxed it for up to 12 steps, towards 0.12 eV/Å. Atoms tagged 0 stayed where the potentials put them, and those tagged 2 moved as one body. The undoped stacks' and crystalline oxides' values were calculated beforehand in the DFT code, with the same PAW files. A threshold shift is the vacuum step of a blank, which is the same stack with a layer of HfO₂, less this stack's. In trials with Tc alone, no chain of bonds joined the silica to the hafnia in 8 of 11 cells. The shift of such a cell is that of two separate faces with the oxide between them, and not of a bonded gate stack.", "check_against_measurements": "This method missed its check: for six elements, differences between mean shifts were 0.32 V off, where 0.25 was allowed and predicting no change gives 0.44. That supports a large change's direction, and not its size. The other quantities are unchecked. No measured shift was compared for B. No measured shift was compared for Tc.", "limits": "There is no silicon channel, gate metal or fixed charge, and the layer was put at the interface by hand. The potentials have no explicit long-range electrostatics. PET-MAD's energies favour large dipoles more than r²SCAN's do, so it probably exaggerates differences between layers. The slab's free faces can set its gap. The melt's height is fixed by an assumed volume for each oxide, which the added thickness mostly repeats.", "note": "This is one small glass. Its step scatters from glass to glass by 0.6 to 1.2 V, depending on the layer, so only the mean of many is a prediction. A state's shares are as the DFT code divides it among the atoms, and another division would give other shares.", "zero_of_the_shifts": "The blank only adds HfO₂ to HfO₂, which should shift nothing, yet its vacuum step lies 0.26 ± 0.05 V from that of the stack with no layer, for an unknown cause. So the zero of these shifts is unsure by about that much, and those from the blank were mostly more negative than the measured ones.", "r2SCAN": {"vacuum_step_hafnia_less_silica_eV": -1.548, "slab_gap_eV": 1.685, "highest_filled_state_shares": {"O": 0.95, "Si": 0.0, "Hf": 0.04, "B": 0.0, "Tc": 0.0}, "lowest_empty_state_shares": {"O": 0.47, "Si": 0.0, "Hf": 0.04, "B": 0.0, "Tc": 0.49}, "threshold_shift_V": 0.751, "largest_force_left_eV_per_angstrom": 0.098, "dopants": {"B": {"effective_coordination_number": 2.97, "oxygen_bond_angstrom": 1.365, "share_of_its_oxygens_on_Si": 0.0, "share_of_its_oxygens_on_Hf": 1.0}, "Tc": {"effective_coordination_number": 3.93, "oxygen_bond_angstrom": 1.732, "share_of_its_oxygens_on_Si": 0.0, "share_of_its_oxygens_on_Hf": 0.54}}, "Si_O_Si_bridges": 48, "oxygens_on_one_Si": 0, "O_O_bonds": 0}, "structure_from_the_learned_potentials": {"cell_angstrom": [10.5, 10.5, 31.0], "elements": "O Si O O Si O O O Si O O O Si Si O O Si O O Si Si Si O O O O O O O Si Si O O Si O Si Si O Si O O O O O O O Si O O Si O Si O Si O Si O O O Si O O O Si O O Si Si O O O O O O Hf O O Hf O Hf O Hf O O Hf O O O O O O Hf O O Hf Hf O O Hf O Hf O O O O O O Hf Hf Hf O Hf O Hf Hf O Hf O O O O Hf O O O Hf Hf O O Hf O O O Hf O O Hf O O O Hf O O O O O O O B O O O O Tc Tc O Tc O O O O O O Tc B Tc Tc O O O O O O O O O", "tags": "11101001111001111000000001101101110011010000100011111010011010010000101122212222121121212211212111112211211111222112112211221221122212111222122111111111111111111111111111111111", "positions_angstrom": [[0.405, 8.433, 12.155], [9.707, 9.47, 11.8], [5.98, 6.192, 8.888], [5.727, 4.44, 7.118], [4.116, 8.182, 11.481], [9.86, 3.636, 5.719], [4.069, 10.345, 7.457], [7.534, 7.872, 10.229], [0.707, 1.561, 11.66], [6.863, 3.905, 9.507], [5.625, 8.004, 12.138], [3.89, 1.062, 5.115], [5.192, 7.603, 5.903], [6.154, 1.183, 10.668], [0.962, 4.653, 9.759], [3.241, 5.716, 8.89], [1.638, 5.959, 9.032], [2.062, 2.992, 5.468], [9.553, 6.292, 5.877], [6.739, 4.906, 8.276], [4.602, 10.347, 5.912], [10.162, 10.208, 6.345], [0.714, 2.523, 7.655], [4.682, 3.587, 5.031], [3.867, 2.398, 7.373], [8.278, 8.983, 12.463], [2.229, 1.271, 12.091], [0.279, 1.008, 5.547], [8.942, 2.353, 8.96], [8.503, 8.651, 9.175], [3.622, 2.554, 5.754], [0.581, 5.78, 12.072], [4.856, 1.555, 11.578], [6.964, 8.71, 11.51], [6.201, 0.14, 6.08], [4.479, 6.776, 8.746], [1.314, 7.194, 11.657], [0.593, 1.416, 10.058], [4.22, 1.172, 8.399], [3.207, 0.975, 9.645], [7.399, 4.626, 5.143], [4.439, 8.884, 5.205], [8.222, 4.952, 7.59], [5.248, 6.187, 5.108], [5.691, 1.346, 9.096], [1.017, 6.368, 7.584], [5.783, 4.693, 5.526], [9.318, 7.638, 8.212], [6.75, 6.966, 18.89], [0.165, 4.471, 11.188], [3.655, 9.708, 11.625], [3.481, 0.756, 11.243], [10.175, 0.462, 12.284], [8.778, 4.847, 6.043], [6.505, 10.144, 10.937], [7.301, 9.563, 6.582], [8.658, 9.953, 5.804], [0.48, 3.121, 12.036], [1.344, 7.215, 10.026], [10.303, 7.266, 6.968], [7.452, 2.06, 11.087], [10.142, 0.188, 7.899], [4.367, 7.405, 7.273], [8.147, 3.163, 10.119], [7.586, 9.566, 8.185], [0.325, 8.695, 6.314], [10.347, 1.604, 8.666], [0.586, 2.57, 6.039], [9.079, 4.279, 10.842], [6.732, 8.081, 6.18], [9.475, 9.499, 10.178], [4.287, 7.88, 9.899], [8.741, 9.507, 23.955], [5.242, 6.784, 24.154], [1.742, 8.258, 25.54], [3.743, 6.118, 15.162], [3.484, 1.862, 25.964], [10.488, 0.422, 24.434], [5.235, 4.254, 23.957], [10.488, 5.67, 24.441], [2.048, 0.112, 20.054], [5.244, 8.257, 25.544], [3.55, 5.493, 22.251], [9.246, 6.534, 19.171], [6.99, 0.42, 24.441], [1.916, 2.89, 17.212], [6.988, 1.86, 25.969], [6.358, 2.946, 20.63], [10.492, 9.553, 25.907], [1.74, 6.783, 24.152], [6.061, 10.498, 17.819], [0.035, 6.914, 20.8], [1.738, 1.534, 24.148], [9.509, 8.742, 19.957], [8.736, 3.006, 25.545], [1.751, 9.422, 21.797], [3.396, 0.246, 22.28], [9.934, 2.032, 16.203], [2.371, 9.158, 18.475], [1.156, 2.344, 21.733], [1.736, 3.006, 25.541], [6.995, 9.553, 25.917], [1.6, 8.11, 20.126], [0.2, 5.457, 22.229], [3.491, 7.114, 25.964], [6.713, 2.28, 18.105], [3.695, 2.941, 22.0], [5.284, 4.17, 21.86], [6.077, 4.143, 18.697], [3.663, 6.847, 20.405], [10.488, 1.859, 25.965], [3.49, 5.671, 24.439], [8.741, 6.784, 24.153], [3.271, 1.649, 20.528], [1.905, 4.31, 21.811], [8.738, 1.537, 24.152], [1.834, 4.63, 18.399], [8.217, 8.729, 17.463], [3.494, 9.556, 25.915], [10.493, 7.111, 25.968], [1.757, 5.726, 20.301], [6.808, 1.133, 19.756], [5.247, 9.504, 23.959], [5.24, 1.533, 24.155], [6.79, 5.597, 22.251], [8.743, 8.257, 25.542], [6.989, 5.669, 24.442], [0.049, 8.296, 22.221], [10.368, 4.622, 18.608], [3.489, 0.42, 24.438], [6.979, 4.302, 25.918], [1.746, 9.505, 23.954], [10.399, 0.304, 22.17], [5.236, 3.008, 25.543], [6.888, 10.327, 22.304], [8.621, 0.76, 20.594], [5.04, 9.459, 21.735], [8.73, 4.256, 23.96], [6.993, 7.11, 25.969], [1.736, 4.255, 23.958], [8.724, 9.471, 21.791], [10.481, 4.302, 25.914], [3.485, 4.305, 25.915], [4.961, 5.152, 20.12], [1.239, 7.738, 14.774], [7.074, 9.433, 19.902], [5.129, 5.032, 17.222], [9.165, 3.284, 21.29], [6.832, 6.857, 21.695], [5.662, 7.5, 21.366], [0.946, 0.08, 17.489], [8.035, 7.484, 21.534], [9.419, 6.786, 15.853], [1.002, 1.533, 16.509], [10.086, 1.937, 20.943], [3.468, 0.283, 17.514], [7.969, 8.153, 18.995], [5.072, 1.833, 15.863], [5.009, 0.552, 20.388], [3.332, 8.14, 16.901], [4.344, 2.456, 18.671], [5.799, 7.42, 16.316], [2.337, 3.37, 19.871], [4.342, 6.657, 16.624], [9.156, 5.198, 18.728], [4.933, 1.238, 17.414], [0.559, 7.017, 16.126], [7.968, 4.622, 18.569], [0.008, 2.026, 19.325], [1.713, 1.144, 15.042], [3.347, 8.21, 22.016], [2.892, 7.293, 12.117], [4.058, 8.617, 19.521], [1.313, 5.466, 16.426], [0.768, 7.995, 17.571], [3.212, 6.161, 18.346]]}, "structure_after_r2SCAN": {"cell_angstrom": [10.5, 10.5, 31.0], "elements": "O Si O O Si O O O Si O O O Si Si O O Si O O Si Si Si O O O O O O O Si Si O O Si O Si Si O Si O O O O O O O Si O O Si O Si O Si O Si O O O Si O O O Si O O Si Si O O O O O O Hf O O Hf O Hf O Hf O O Hf O O O O O O Hf O O Hf Hf O O Hf O Hf O O O O O O Hf Hf Hf O Hf O Hf Hf O Hf O O O O Hf O O O Hf Hf O O Hf O O O Hf O O Hf O O O Hf O O O O O O O B O O O O Tc Tc O Tc O O O O O O Tc B Tc Tc O O O O O O O O O", "tags": "11101001111001111000000001101101110011010000100011111010011010010000101122212222121121212211212111112211211111222112112211221221122212111222122111111111111111111111111111111111", "positions_angstrom": [[0.404, 8.43, 12.167], [9.708, 9.469, 11.798], [5.98, 6.191, 8.887], [5.727, 4.44, 7.118], [4.115, 8.183, 11.475], [9.86, 3.636, 5.719], [4.069, 10.345, 7.457], [7.537, 7.864, 10.23], [0.711, 1.559, 11.651], [6.862, 3.905, 9.506], [5.621, 8.014, 12.138], [3.89, 1.062, 5.115], [5.192, 7.603, 5.903], [6.152, 1.179, 10.663], [0.958, 4.659, 9.754], [3.24, 5.72, 8.898], [1.638, 5.966, 9.032], [2.062, 2.992, 5.468], [9.553, 6.292, 5.877], [6.739, 4.906, 8.276], [4.602, 10.347, 5.912], [10.162, 10.208, 6.345], [0.714, 2.523, 7.655], [4.682, 3.587, 5.031], [3.867, 2.398, 7.373], [8.273, 8.996, 12.459], [2.23, 1.272, 12.096], [0.279, 1.008, 5.547], [8.943, 2.352, 8.967], [8.502, 8.648, 9.172], [3.622, 2.554, 5.754], [0.579, 5.78, 12.071], [4.86, 1.538, 11.589], [6.962, 8.711, 11.502], [6.201, 0.14, 6.08], [4.479, 6.776, 8.746], [1.312, 7.194, 11.654], [0.6, 1.41, 10.053], [4.22, 1.172, 8.399], [3.209, 0.983, 9.647], [7.399, 4.626, 5.143], [4.439, 8.884, 5.205], [8.222, 4.952, 7.59], [5.248, 6.187, 5.108], [5.69, 1.352, 9.096], [1.017, 6.368, 7.584], [5.783, 4.693, 5.526], [9.318, 7.638, 8.212], [6.789, 6.491, 19.043], [0.163, 4.474, 11.179], [3.641, 9.705, 11.617], [3.479, 0.755, 11.24], [10.176, 0.462, 12.279], [8.778, 4.847, 6.043], [6.505, 10.137, 10.912], [7.301, 9.563, 6.582], [8.658, 9.953, 5.804], [0.489, 3.122, 12.022], [1.335, 7.22, 10.026], [10.303, 7.266, 6.968], [7.448, 2.058, 11.085], [10.142, 0.188, 7.899], [4.367, 7.405, 7.273], [8.143, 3.163, 10.12], [7.586, 9.566, 8.185], [0.325, 8.695, 6.314], [10.347, 1.604, 8.666], [0.586, 2.57, 6.039], [9.078, 4.276, 10.843], [6.732, 8.081, 6.18], [9.478, 9.489, 10.179], [4.292, 7.883, 9.897], [8.768, 9.14, 24.032], [5.268, 6.418, 24.232], [1.769, 7.892, 25.618], [3.937, 5.878, 15.217], [3.51, 1.496, 26.041], [10.515, 0.055, 24.511], [5.262, 3.888, 24.035], [10.515, 5.304, 24.518], [2.04, -0.26, 20.174], [5.271, 7.891, 25.622], [3.575, 5.12, 22.328], [9.258, 6.083, 19.316], [7.016, 0.054, 24.519], [1.872, 2.461, 17.316], [7.014, 1.493, 26.046], [6.444, 2.549, 20.767], [10.518, 9.187, 25.985], [1.766, 6.417, 24.23], [6.12, 10.121, 17.771], [0.074, 6.527, 20.886], [1.765, 1.168, 24.226], [9.531, 8.338, 20.038], [8.762, 2.64, 25.622], [1.782, 9.04, 21.898], [3.436, -0.114, 22.339], [9.821, 1.595, 16.48], [2.391, 8.768, 18.588], [1.157, 1.981, 21.83], [1.763, 2.64, 25.619], [7.022, 9.187, 25.995], [1.647, 7.72, 20.232], [0.24, 5.079, 22.308], [3.518, 6.748, 26.041], [6.701, 1.868, 18.225], [3.726, 2.559, 22.038], [5.328, 3.764, 21.95], [6.097, 3.791, 18.776], [3.707, 6.463, 20.507], [10.515, 1.493, 26.042], [3.516, 5.304, 24.516], [8.767, 6.418, 24.231], [3.296, 1.276, 20.556], [1.946, 3.94, 21.887], [8.765, 1.171, 24.229], [1.903, 4.262, 18.467], [8.256, 8.196, 17.563], [3.52, 9.19, 25.993], [10.52, 6.745, 26.046], [1.773, 5.329, 20.359], [6.859, 0.759, 19.89], [5.274, 9.138, 24.036], [5.266, 1.167, 24.232], [6.806, 5.228, 22.332], [8.769, 7.891, 25.619], [7.016, 5.303, 24.52], [0.071, 7.913, 22.31], [10.434, 4.272, 18.554], [3.516, 0.054, 24.516], [7.006, 3.936, 25.996], [1.772, 9.139, 24.032], [10.428, -0.073, 22.266], [5.262, 2.642, 25.621], [6.908, 9.968, 22.333], [8.691, 0.339, 20.648], [5.043, 9.086, 21.774], [8.757, 3.89, 24.038], [7.02, 6.744, 26.047], [1.763, 3.889, 24.036], [8.758, 9.082, 21.888], [10.508, 3.936, 25.992], [3.511, 3.939, 25.993], [5.0, 4.745, 20.219], [1.136, 7.375, 14.863], [7.059, 9.033, 19.915], [5.18, 4.713, 17.304], [9.162, 2.869, 21.398], [6.836, 6.483, 21.775], [5.664, 7.116, 21.451], [0.984, -0.352, 17.592], [8.028, 7.125, 21.599], [9.5, 6.133, 16.052], [0.92, 1.125, 16.639], [10.115, 1.548, 21.045], [3.493, -0.043, 17.78], [7.982, 7.712, 19.121], [5.008, 1.423, 15.961], [5.038, 0.192, 20.404], [3.374, 7.818, 16.998], [4.385, 2.209, 18.734], [5.882, 7.154, 16.535], [2.328, 2.986, 19.953], [4.426, 6.362, 16.733], [9.2, 4.777, 18.78], [4.972, 0.874, 17.531], [0.615, 6.555, 16.228], [8.027, 4.163, 18.626], [0.046, 1.695, 19.434], [1.525, 0.791, 15.116], [3.37, 7.839, 22.126], [2.89, 7.293, 12.114], [4.098, 8.271, 19.67], [1.57, 5.1, 16.477], [0.808, 7.52, 17.687], [3.281, 5.842, 18.468]]}, "run_times": ["melt and quench of 2 cells with the learned potential PET-MAD, 64 runs (176 atoms): 3,810 to 7,221 s each on 4 vCPUs (AMD EPYC).", "r²SCAN relaxation, 127 runs (176 atoms): 197 to 989 s each on 16 vCPUs (AMD EPYC, Intel Xeon).", "HSE06 single point, 3 runs (176 atoms): 1,290 to 1,454 s each on 16 vCPUs (AMD EPYC, Intel Xeon)."]}